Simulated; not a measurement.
{"formula": "CsNaAl2Cl8", "space_group": "R-3", "property": "electric field gradients and quadrupole couplings", "method": {"name": "r²SCAN+rVV10", "program": "dft", "known_error": "In our tests on 74 crystals, 83 quadrupole couplings of various elements lay typically 10% from the measured ones, and within 25% four times in five, though small ones can be far off."}, "notes": ["The gradients are for atoms at rest. Vzz is the tensor's principal value of largest size. A coupling is the size of eQVzz/h, for the isotope's tabulated quadrupole moment Q (Stone, IAEA, INDC(NDS)-0833, 2021). A site's number counts its element's sites in the structure's order.", "The remaining notes are on the crystal's structure and ground state.", "The gap of a halide in r²SCAN+rVV10 is typically 25 to 35% too narrow, by our tests."], "values": {"sites": {"Cs": {"Vzz_1e21_V_per_m2": -0.66, "asymmetry": 0.0, "isotope": "133Cs", "quadrupole_coupling_size_MHz": 0.055, "highest_NQR_line_MHz": 0.012}, "Na": {"Vzz_1e21_V_per_m2": -0.056, "asymmetry": 0.0, "isotope": "23Na", "quadrupole_coupling_size_MHz": 0.141, "highest_NQR_line_MHz": 0.07}, "Al": {"Vzz_1e21_V_per_m2": 0.0}, "Cl1": {"Vzz_1e21_V_per_m2": 11.1, "asymmetry": 0.0, "Vzz_axis": "along c (towards a neighbouring Al)", "isotope": "35Cl", "quadrupole_coupling_size_MHz": 22.0, "highest_NQR_line_MHz": 11.0}, "Cl2": {"Vzz_1e21_V_per_m2": 11.6, "asymmetry": 0.26, "Vzz_axis": "towards a neighbouring Al", "isotope": "35Cl", "quadrupole_coupling_size_MHz": 22.9, "highest_NQR_line_MHz": 11.6}}}, "structure": {"cell": {"a": 6.426, "c": 27.564}, "sites": [["Cs", "3a", 0, 0, 0], ["Na", "3b", 0, 0, 0.5], ["Al", "6c", 0, 0, 0.25], ["Cl", "6c", 0, 0, 0.3278], ["Cl", "18f", 0.0164, 0.3254, 0.7744]], "relaxed_in": "r²SCAN+rVV10", "starting_structure": "a calculated one from the Alexandria database"}, "ground_state": {"method": "r²SCAN+rVV10", "program": "dft", "energy_above_hull_meV_per_atom": 0, "magnetic_order": "none"}, "notes_on_the_results": {"notes": ["By Löwdin's projections, Cl1's p orbital along the axis of Vzz holds 1.69 electrons, and the two across it 1.87 each on average; Cl2's p orbital along the axis of Vzz holds 1.70 electrons, and the two across it 1.90 each on average. These counts move charge from anions to cations, so they compare only between sites with like neighbours, and to about 0.03 electron. In our tests an imbalance of under 0.2 electron followed the gradient poorly.", "At Al, Vzz is under 0.005 in size, and is counted as zero."]}, "run_times": {"this_property": ["r²SCAN+rVV10 single point with electric field gradients (12 atoms, 196 k-points): 10 s on 16 vCPUs (Intel Xeon).", "r²SCAN+rVV10 single point (12 atoms, 196 k-points): 9 s on 16 vCPUs (AMD EPYC).", "Together these used 5.1 vCPU-minutes."]}}